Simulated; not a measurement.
{"material": "amorphous Ga₇₁Al₂₁Zn₈ oxide", "family": "amorphous oxide semiconductors", "design": {"base": "Ga", "second": "Al", "second_percent": 21, "third": "Zn", "third_percent": 8, "fourth": null, "fourth_percent": 0}, "nominal_atomic_percent": {"Al": 8.54, "Ga": 28.86, "O": 59.35, "Zn": 3.25}, "method": "One cell of this glass, which learned potentials quenched from the melt and DFT then relaxed. One cell's values scatter about the glass's. Springs kept the hot anions from pairing. So fast a quench leaves more disorder than a real glass has, and the composition may really crystallise or unmix. VASP then calculated the cells in r²SCAN+rVV10 at one k-point, without spin. A cell counts as relaxed if no force is over 0.15 eV/Å. A learned potential proposes how the ions follow a strain or a field, and directions in which it slides are pinned. That can leave one cell's modulus a fifth too high. The moduli are Voigt's averages, an upper bound. Neighbours are counted within 1.32 times the cation's usual distance to its three nearest anions, and their means are over the cations. The mean bond length averages each kind of bond's median. The formation energy is from the elements' crystals and molecules, whose runs had their own cutoff and k-meshes, with no correction. The electrons' responses are plain r²SCAN's. The spectrum is of independent electrons on a finer mesh, with the empty bands raised by HSE06's shift. Tauc's line is fitted where α is 30,000 to 200,000 per cm, and no gap is given where it ends well below the cells' lowest transitions. The index is at 633 nm, from ε∞ in a finite field, with that spectrum's dispersion.", "check_against_measurements": {"summary": "Against measurements on dense films and bulk glasses of oxides and oxynitrides, this method's mean error, and its root-mean-square error in a change, were: density 1% low and 5% (45 cases); Young's modulus 18% low and 21% (29 cases); index 1% high and 3% (34 cases); dielectric constant κ 3% low and 37% (76 cases); Tauc gap 13% low and 23% (31 cases, and 1 with no value). Over amorphous materials of all sorts, they were 1% high and 2% for 50 bond lengths, and 1% high and 13% for 53 coordination numbers. No formation energy or thermal conductivity was compared.", "properties": {"density": {"bar": "met", "least_change_taken_as_resolved": "12%"}, "Young's modulus": {"bar": "missed, with an error in a change of 21% (23% among films), against a bar of 11% and 64% for predicting no change", "least_change_taken_as_resolved": "26%"}, "refractive index": {"bar": "missed, with an error in a change of 4.1% among films, against a bar of 3.5% and 19% for predicting no change", "least_change_taken_as_resolved": "7%"}, "dielectric constant κ": {"bar": "missed, with an error in a change of 37% (45% among films), against a bar of 15% and 90% for predicting no change", "least_change_taken_as_resolved": "57%"}, "mean bond length": {"bar": "missed, with an error in a change of 2.7% among films, against a bar of 2% and 22% for predicting no change", "least_change_taken_as_resolved": "4%"}, "mean coordination number": {"bar": "missed, with an error in a change of 13% (15% among films), against a bar of 10% and 69% for predicting no change", "least_change_taken_as_resolved": "17%"}}}, "atoms_in_the_cell": {"Al": 9, "Ga": 29, "O": 60, "Zn": 3}, "density_g_per_cm3": 4.7, "youngs_modulus_gpa": 107.711, "mean_coordination": 4.488, "mean_bond_length_angstrom": 1.871, "formation_energy_ev_per_atom": -2.232, "bulk_modulus_gpa": 107.752, "shear_modulus_gpa": 40.39, "failures": [], "structure_from_the_learned_potential": {"cubic_cell_side_angstrom": 10.669, "positions_angstrom": {"Al": [[7.083, 0.847, 8.498], [1.515, 6.294, 1.292], [7.81, 0.989, 5.4], [3.486, 7.8, 10.084], [5.656, 3.593, 1.601], [10.438, 2.132, 6.234], [0.446, 8.793, 10.31], [3.688, 4.981, 0.447], [7.193, 8.738, 6.524]], "Ga": [[8.989, 6.291, 2.442], [3.734, 5.052, 8.123], [3.261, 0.38, 2.269], [4.264, 1.949, 9.934], [10.558, 4.261, 0.603], [6.381, 7.801, 1.479], [8.244, 2.349, 0.23], [1.832, 0.306, 8.294], [9.287, 3.23, 3.646], [5.851, 9.726, 3.835], [1.877, 9.784, 5.644], [10.004, 7.77, 4.971], [6.868, 5.416, 4.234], [6.19, 0.327, 0.975], [0.653, 8.822, 2.788], [9.129, 7.191, 8.091], [7.218, 5.494, 10.387], [4.52, 9.994, 7.826], [3.643, 7.846, 2.383], [1.284, 2.442, 3.195], [6.546, 5.914, 7.174], [0.264, 0.564, 0.762], [4.057, 4.087, 4.249], [3.588, 1.297, 5.116], [4.625, 7.43, 5.616], [8.964, 3.901, 8.524], [2.018, 6.71, 4.693], [5.722, 3.065, 6.858], [1.411, 3.069, 8.722]], "O": [[10.624, 3.505, 2.314], [1.768, 7.671, 0.055], [2.553, 9.341, 2.39], [1.486, 7.117, 2.946], [3.024, 2.889, 3.392], [5.641, 4.209, 3.288], [9.442, 1.42, 1.135], [9.046, 8.197, 6.425], [3.323, 6.104, 1.778], [6.608, 6.96, 5.439], [0.461, 9.189, 4.577], [4.754, 3.498, 8.414], [3.299, 0.226, 6.747], [7.123, 6.55, 2.602], [7.973, 2.094, 4.081], [0.846, 10.468, 9.837], [10.512, 3.326, 9.653], [0.168, 2.75, 4.647], [10.349, 6.069, 1.199], [2.554, 1.761, 9.365], [7.753, 9.994, 7.808], [7.203, 9.979, 5.051], [6.778, 1.578, 6.766], [8.665, 4.978, 3.789], [4.606, 0.456, 3.708], [6.638, 2.178, 1.193], [4.38, 0.595, 0.772], [0.421, 6.332, 5.466], [3.753, 6.068, 9.684], [2.006, 0.651, 4.531], [5.389, 8.937, 6.615], [9.931, 5.661, 8.421], [7.318, 4.917, 8.629], [3.574, 5.764, 4.752], [10.582, 9.404, 1.239], [4.658, 8.128, 0.778], [7.473, 7.326, 0.06], [8.503, 4.253, 0.405], [9.39, 0.767, 6.119], [8.03, 2.274, 9.063], [2.017, 4.517, 7.757], [4.7, 6.242, 7.153], [9.522, 7.83, 3.244], [9.69, 3.592, 6.859], [0.97, 9.686, 7.267], [7.282, 7.471, 7.956], [6.587, 9.597, 2.12], [1.623, 1.201, 1.839], [1.782, 4.743, 0.414], [4.146, 3.248, 0.643], [0.976, 1.79, 7.431], [5.274, 0.794, 8.769], [9.75, 8.481, 9.244], [6.596, 4.463, 5.976], [5.712, 5.085, 0.645], [3.428, 9.118, 8.967], [2.841, 8.144, 5.539], [4.894, 8.115, 3.741], [7.285, 0.021, 10.226], [4.304, 2.876, 5.671]], "Zn": [[9.747, 9.972, 7.326], [0.331, 5.078, 6.885], [7.819, 8.945, 9.673]]}}, "structure_relaxed_by_dft": {"cubic_cell_side_angstrom": 10.652, "positions_angstrom": {"Al": [[7.075, 0.843, 8.483], [1.511, 6.281, 1.274], [7.807, 0.983, 5.388], [3.48, 7.807, 10.062], [5.641, 3.593, 1.609], [10.424, 2.124, 6.222], [0.443, 8.783, 10.289], [3.692, 4.978, 0.439], [7.188, 8.718, 6.509]], "Ga": [[8.971, 6.278, 2.418], [3.724, 5.05, 8.109], [3.251, 0.379, 2.274], [4.262, 1.941, 9.944], [10.549, 4.254, 0.589], [6.365, 7.787, 1.489], [8.232, 2.349, 0.242], [1.842, 0.295, 8.282], [9.281, 3.224, 3.63], [5.852, 9.709, 3.841], [1.873, 9.778, 5.623], [9.966, 7.749, 4.955], [6.869, 5.413, 4.231], [6.191, 0.327, 0.986], [0.63, 8.805, 2.779], [9.114, 7.17, 8.083], [7.207, 5.487, 10.378], [4.523, 9.993, 7.802], [3.627, 7.825, 2.381], [1.291, 2.423, 3.196], [6.534, 5.913, 7.169], [0.256, 0.576, 0.754], [4.064, 4.085, 4.253], [3.58, 1.312, 5.099], [4.614, 7.42, 5.597], [8.943, 3.884, 8.501], [2.003, 6.699, 4.678], [5.723, 3.061, 6.867], [1.414, 3.055, 8.712]], "O": [[10.63, 3.512, 2.305], [1.77, 7.669, 0.054], [2.538, 9.322, 2.4], [1.463, 7.089, 2.928], [3.04, 2.875, 3.395], [5.646, 4.206, 3.288], [9.409, 1.41, 1.171], [9.027, 8.172, 6.426], [3.313, 6.08, 1.78], [6.62, 6.966, 5.442], [0.448, 9.172, 4.572], [4.751, 3.499, 8.426], [3.289, 0.229, 6.715], [7.101, 6.532, 2.606], [7.965, 2.079, 4.063], [0.828, 10.457, 9.809], [10.484, 3.288, 9.639], [0.177, 2.75, 4.645], [10.335, 6.072, 1.169], [2.557, 1.75, 9.357], [7.738, 9.975, 7.796], [7.214, 9.954, 5.05], [6.777, 1.567, 6.753], [8.667, 4.975, 3.782], [4.609, 0.454, 3.707], [6.619, 2.182, 1.196], [4.374, 0.582, 0.773], [0.406, 6.311, 5.456], [3.747, 6.078, 9.667], [1.998, 0.657, 4.484], [5.384, 8.932, 6.59], [9.913, 5.632, 8.425], [7.299, 4.903, 8.618], [3.57, 5.761, 4.75], [10.554, 9.394, 1.224], [4.649, 8.117, 0.77], [7.477, 7.314, 0.076], [8.487, 4.253, 0.432], [9.384, 0.756, 6.113], [8.002, 2.273, 9.053], [2.01, 4.506, 7.735], [4.69, 6.248, 7.14], [9.486, 7.826, 3.221], [9.655, 3.578, 6.829], [0.973, 9.65, 7.253], [7.261, 7.466, 7.97], [6.596, 9.578, 2.125], [1.631, 1.213, 1.807], [1.786, 4.737, 0.377], [4.129, 3.246, 0.664], [0.982, 1.782, 7.41], [5.271, 0.805, 8.751], [9.739, 8.471, 9.221], [6.596, 4.461, 5.968], [5.689, 5.083, 0.644], [3.411, 9.136, 8.951], [2.833, 8.138, 5.512], [4.898, 8.094, 3.73], [7.276, 0.026, 10.207], [4.293, 2.886, 5.69]], "Zn": [[9.74, 9.954, 7.339], [0.327, 5.059, 6.87], [7.8, 8.928, 9.663]]}}, "run_times": ["melt and quench on the learned potential PET-MAD-S 1.6 (with VASP's single points, to correct its pressure), 6 runs (96 to 101 atoms): 1,520 to 3,825 s each on 16 vCPUs (AMD EPYC, Intel Xeon).", "r²SCAN+rVV10 relaxation in VASP, 6 runs (96 to 101 atoms): 496 to 861 s each on 16 vCPUs (AMD EPYC, Intel Xeon).", "r²SCAN response to a field in VASP, 4 runs (96 to 101 atoms): 886 to 2,321 s each on 16 vCPUs (AMD EPYC, Intel Xeon).", "r²SCAN+rVV10 force constants in VASP, 4 runs (96 to 101 atoms): 1,002 to 1,422 s each on 16 vCPUs (AMD EPYC).", "r²SCAN+rVV10 elastic constants in VASP, 6 runs (96 to 101 atoms): 1,277 to 2,505 s each on 16 vCPUs (AMD EPYC, Intel Xeon).", "HSE06 levels in VASP, 4 runs (96 to 101 atoms): 248 to 418 s each on 16 vCPUs (AMD EPYC, Intel Xeon).", "r²SCAN optical spectrum in VASP, 4 runs (96 to 101 atoms): 1,178 to 2,036 s each on 16 vCPUs (AMD EPYC, Intel Xeon)."]}